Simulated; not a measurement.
{"formula": "PrNi", "space_group": "Cmcm", "property": "relaxed structure and ground state", "method": {"name": "HSEsol", "program": "our DFT code", "in_general": "The crystal is relaxed with density functional theory in our DFT code, a plane-wave PAW code, using HSEsol, a hybrid of PBEsol with a quarter of exact exchange at short range, with spin. DFT starts from a learned potential's guess (PET-MAD or PET-OMat) where that lies near the starting structure, and from the starting structure too where the guess goes far. A few collinear magnetic orders are tried wherever a moment survives, and the relaxation keeps the starting symmetry unless such an order lowers it. All this is at 0 K, for perfectly ordered crystals, without zero-point energy, spin–orbit coupling, a Hubbard U or long-range dispersion forces. Here r²SCAN relaxes each crystal first and searches its magnetic orders. HSEsol then relaxes it again on a coarser k-mesh, and its energy is corrected to the usual mesh by the change that r²SCAN shows between the two. In HSE06, where we tested it, that leaves an error of about 2 meV per atom in an insulator, and up to 20 in a metal. Where both functionals give a crystal no moments and a gap of over 0.15 eV, and r²SCAN shows that the coarser mesh displaces its structure, that is corrected in the same way.", "caveats": ["Elemental Ni's magnetic order and energy are in doubt, since its d orbitals have several states. In our tests in HSE06, a ferromagnet of lower symmetry lay 0.05 eV per atom below the cubic one that was compared.", "Holding 4f in the core can leave false steps in formation energy against La and Lu, which keep it in the valence. We haven't measured them in HSEsol. A frozen 4f shell overstates the lanthanides' contraction. In our r²SCAN tests against measured cells, insulators' volumes were typically 2% too large with Pr or Nd and 1 to 2% too small with Dy to Tm, against 0.5% too large with Y, La or Lu.", "HSEsol keeps HSE06's screening length, which HSE06's authors chose partly by its agreement with 13 solids' measured band gaps.", "Our PAW files hold the 4f electrons of Pr in the core, as those of a trivalent ion, so its 4f moments and levels are left out unless a method treats that shell by name."]}, "notes": ["Pr is calculated as trivalent, with its 4f electrons held in the core, so their moment and levels are left out. Its PAW file is pslibrary's, regenerated by Quantum ESPRESSO 7.5's atomic code with an added f projector that was set by agreement with VASP.", "Holding 4f in the core can leave false steps in formation energy against La and Lu, which keep it in the valence. We haven't measured them in HSEsol. A frozen 4f shell overstates the lanthanides' contraction. In our r²SCAN tests against measured cells, insulators' volumes were typically 2% too large with Pr or Nd and 1 to 2% too small with Dy to Tm, against 0.5% too large with Y, La or Lu.", "HSEsol began from r²SCAN's result, and ran on a coarser k-mesh. Its energy is corrected to the usual mesh by the change that r²SCAN shows between the two, which in a metal leaves it uncertain by 5 to 20 meV per atom.", "Elemental Ni's magnetic order and energy are in doubt, since its d orbitals have several states. In our tests in HSE06, a ferromagnet of lower symmetry lay 0.05 eV per atom below the cubic one that was compared."], "values": {"volume_Å3_per_atom": 21.39, "density_g_per_cm3": 7.75, "formation_energy_eV_per_atom": -0.271, "band_gap_eV": 0.0, "magnetic_order_without_4f_moments": "none"}, "structure": {"cell": {"a": 3.738, "b": 10.427, "c": 4.391}, "sites": [["Pr", "4c", 0, 0.1363, 0.25], ["Ni", "4c", 0, 0.4266, 0.25]], "relaxed_in": "HSEsol", "starting_structure": "a measured one from the Crystallography Open Database", "before_relaxation": {"space_group": "Cmcm", "cell": {"a": 3.831, "b": 10.543, "c": 4.369}, "sites": [["Pr", "4c", 0, 0.1382, 0.25], ["Ni", "4c", 0, 0.4276, 0.25]]}}, "measured": ["Measured at an unlisted temperature: a = 3.831 Å, b = 10.543 Å and c = 4.369 Å (Physical Review B 68, 134452, 2003; COD 1534001). The relaxed volume is 3.0% smaller. In the measured cell, the relaxed fractional coordinates put every atom within 0.02 Å of its measured place."], "notes_on_the_results": {"notes": ["Relaxed PrNi: space group Cmcm, 4 atoms in the primitive cell, 21.39 Å³ per atom, 7.75 g/cm³", "Neighbours: Pr has 7 Ni (2 at 2.88, 4 at 2.96 and 1 at 3.03 Å) and 8 Pr (2 at 3.59, 4 at 3.73 and 2 at 3.74 Å). Ni has 2 Ni at 2.68 Å and 7 Pr (2 at 2.88, 4 at 2.96 and 1 at 3.03 Å).", "Formation energy: −0.271 eV per atom, from double hcp Pr (space group P6_3/mmc) and ferromagnetic fcc Ni (space group Fm-3m).", "Magnetism: no moments. Pr's 4f moment is left out, since its 4f electrons are held in the core. No lower state with moments came from a search in r²SCAN, or from a start with high spins in HSEsol.", "r²SCAN had relaxed the crystal to 22.26 Å³ per atom.", "Band gap (HSEsol): none, so it is a metal."]}, "run_times": {"this_calculation": ["Our DFT code, r²SCAN single point, 13 runs: from 4 s (4 atoms, 288 k-points) to 25 s (8 atoms, 192 k-points, spin-polarised, light settings) on 4 vCPUs (AMD EPYC), summing to 2.9 min.", "Our DFT code, r²SCAN relaxation (4 atoms, 480 k-points, 7 steps): 16 s on 4 vCPUs (AMD EPYC).", "Our DFT code, r²SCAN relaxation (4 atoms, 2,352 k-points, 7 steps): 21 s on 16 vCPUs (AMD EPYC).", "Our DFT code, HSEsol single point, 3 runs (4 atoms, 288 k-points): from 59 s to 2.2 min (spin-polarised) on 16 vCPUs (Intel Xeon), summing to 5.3 min.", "Our DFT code, HSEsol relaxation (4 atoms, 288 k-points, 8 steps): 12 min on 16 vCPUs (Intel Xeon).", "Together these used 4.9 vCPU-hours."]}}